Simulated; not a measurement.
{"formula": "Li2Ca", "space_group": "Fd-3m", "property": "electric field gradients and quadrupole couplings", "method": {"name": "r²SCAN", "program": "dft", "known_error": "In our tests on 74 crystals, 83 quadrupole couplings of various elements lay typically 10% from the measured ones, and within 25% four times in five, though small ones can be far off."}, "notes": ["The gradients are for atoms at rest. Vzz is the tensor's principal value of largest size."], "structure": {"origin_choice": 2, "cell": {"a": 8.808}, "sites": [["Li", "16c", 0, 0, 0], ["Ca", "8b", 0.375, 0.375, 0.375]], "relaxed_in": "r²SCAN", "starting_structure": "a measured one from the Crystallography Open Database"}, "values": {"sites": {"Li": {"Vzz_1e21_V_per_m2": 0.0}, "Ca": {"Vzz_1e21_V_per_m2": 0.0}}}, "ground_state": {"method": "r²SCAN", "program": "dft", "energy_above_hull_meV_per_atom": 0, "magnetic_order": "none"}, "notes_on_the_results": {"notes": ["At Li, Vzz is under 0.005 in size, and is counted as zero."]}, "run_times": {"this_property": ["r²SCAN single point with electric field gradients, 2 runs (6 atoms): 5 s (10×10×10 k-mesh) and 7 s (13×13×13 k-mesh) on 4 vCPUs (AMD EPYC)."]}}